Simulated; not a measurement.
{"formula": "Bi2Ge3O9", "space_group": "P6_3/m", "property": "relaxed structure and ground state", "method": {"name": "r²SCAN", "program": "dft", "spin_orbit_shift_from": {"band gap": "r²SCAN+SOC", "formation energy": "r²SCAN+SOC"}, "in_general": "The crystal is relaxed with density functional theory in a plane-wave PAW code, using r²SCAN, a meta-GGA functional, with spin. DFT starts from a learned potential's guess (PET-MAD or PET-OMat) where that lies near the starting structure, and from the starting structure too where the guess goes far. A few collinear magnetic orders are tried wherever a moment survives, and the relaxation keeps the starting symmetry unless such an order lowers it. All this is at 0 K, for perfectly ordered crystals, without zero-point energy, spin–orbit coupling, a Hubbard U or long-range dispersion forces."}, "values": {"volume_Å3_per_atom": 15.02, "density_g_per_cm3": 6.16, "formation_energy_eV_per_atom": -1.651, "cohesive_energy_eV_per_atom": 4.63, "band_gap_eV": 3.71, "least_direct_gap_eV": 3.71, "formation_energy_with_spin_orbit_eV_per_atom": -1.581, "band_gap_with_spin_orbit_eV": 3.56, "magnetic_order": "none"}, "structure": {"cell": {"a": 7.001, "c": 9.904}, "sites": [["Bi", "4f", "1/3", "2/3", 0.0265], ["Ge", "6h", 0.2915, 0.0745, 0.25], ["O", "6h", 0.0662, 0.7999, 0.25], ["O", "12i", 0.0787, 0.6507, 0.603]], "relaxed_in": "r²SCAN", "starting_structure": "a measured one from the Crystallography Open Database", "before_relaxation": {"space_group": "P6_3/m", "cell": {"a": 7.006, "c": 9.786}, "sites": [["Bi", "4f", "1/3", "2/3", 0.0264], ["Ge", "6h", 0.2917, 0.0778, 0.25], ["O", "6h", 0.07, 0.803, 0.25], ["O", "12i", 0.082, 0.651, 0.605]]}}, "measured": ["Measured at an unlisted temperature: a = 7.006 Å and c = 9.786 Å (Zeitschrift für Kristallographie, 1979; COD 9008278). The relaxed volume is 1.1% larger. In the measured cell, the relaxed fractional coordinates put every atom within 0.03 Å of its measured place."], "notes_on_the_results": {"notes": ["Relaxed Bi₂Ge₃O₉: space group P6_3/m, 28 atoms in the primitive cell, 15.02 Å³ per atom, 6.16 g/cm³", "Neighbours: Bi has 6 O (3 at 2.15 and 3 at 2.72 Å) [BiO₃ trigonal pyramid]. Ge has 4 O (2 at 1.73, 1 at 1.75 and 1 at 1.78 Å) [GeO₄ tetrahedron, angles 102 to 114°]. O1 has 2 Ge at 1.75 and 1.78 Å (129° apart). O2 has 1 Ge at 1.73 Å and 2 Bi at 2.15 and 2.72 Å. The shortest Ge–Ge distance is 3.18 Å and Bi–Ge 3.59 Å.", "The strongest bonds, judged by their lengths, form layers, but the longer bonds between those, of which the shortest is Bi–O at 2.72 Å, add up to enough for the network to count as three-dimensional. They wouldn't if all were about 0.1 Å longer, so calling it three-dimensional says little about how firmly the layers hold.", "Formation energy: −1.651 eV per atom, from rhombohedral Bi (space group R-3m), Ge (space group Fd-3m) and O₂ molecules.", "Magnetism: no moments survive from a start with parallel spins.", "Band gap (r²SCAN): 3.71 eV, direct, at Γ.", "Band gap in r²SCAN, with spin–orbit coupling: 3.56 eV, against 3.71 eV without it. With it the gap is direct, or nearly so.", "In r²SCAN the coupling raises the formation energy by 0.070 eV per atom, to −1.581."]}, "run_times": {"this_calculation": ["r²SCAN single point (28 atoms, 48 k-points, spin-polarised): 6 s on 16 vCPUs (AMD EPYC).", "r²SCAN single point (28 atoms, 18 k-points): 9 s on 4 vCPUs (Intel Xeon Platinum 8488C).", "r²SCAN relaxation (28 atoms, 48 k-points, 6 steps): 33 s on 16 vCPUs (Intel Xeon).", "r²SCAN relaxation (28 atoms, 108 k-points, 2 steps): 3 s on one H100 GPU.", "r²SCAN single point with band energies, 2 runs (28 atoms, 48 k-points): 15 s (bands at 3 k-points) and 32 s (bands at 38 k-points) on 4 vCPUs (Intel Xeon 6975P-C).", "r²SCAN+SOC single point with band energies, 2 runs (28 atoms, 18 k-points): 14 s (with a search for the band edges over many further k-points) and 17 s (bands at 8 k-points) on 16 vCPUs (AMD EPYC).", "Together these used 22 vCPU-minutes and 3 s of an H100."]}}